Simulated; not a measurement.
{"formula": "Cu3In3SiSe8", "space_group": "P-4", "property": "effective masses", "method": {"name": "r²SCAN+rVV10 without spin–orbit coupling or phonons, as the bare bands' conductivity masses, averaged over each edge's carriers at 300 K", "program": "The DFT code and BoltzTraP2 26.3.1"}, "notes": ["A carrier's mass is the harmonic mean over directions.", "The distance to the next band is the least at one k-point, among the states within 0.1 eV of the edge.", "Spin–orbit coupling on its heavy atoms can change the masses markedly.", "Spin–orbit coupling splits a degenerate valence top, and can make the holes' density-of-states mass lighter.", "The remaining notes are on the crystal's structure and ground state.", "r²SCAN+rVV10 puts Cu's and Ag's filled d levels too high, so such a compound's gap is typically 0.6 to 1.1 eV too narrow, and can close."], "caution": "Some of these results are doubtful; see the notes after them.", "values": {"electron_mass_mₑ": 0.13, "electron_masses_by_direction_mₑ": {"in the ab plane": 0.11, "along c": 0.18}, "electron_density_of_states_mass_mₑ": 0.12, "effective_density_of_conduction_states_at_300_K_per_cm3": 1e+18, "conduction_bottom_at": "Γ", "distance_to_the_next_conduction_band_eV": 1.08, "hole_mass_mₑ": 0.85, "hole_masses_by_direction_mₑ": {"in the ab plane": 0.76, "along c": 1.1}, "hole_density_of_states_mass_mₑ": 1.6, "effective_density_of_valence_states_at_300_K_per_cm3": 5.1e+19, "valence_top_at": "Γ", "distance_to_the_next_valence_band_eV": 0.0}, "structure": {"cell": {"a": 5.76, "c": 10.985}, "sites": [["Cu", "1a", 0, 0, 0], ["Cu", "2g", 0, 0.5, 0.2668], ["In", "1c", 0.5, 0.5, 0], ["In", "2g", 0, 0.5, 0.7353], ["Si", "1b", 0, 0, 0.5], ["Se", "4h", 0.2211, 0.2524, 0.1327], ["Se", "4h", 0.2316, 0.7394, 0.3986]], "relaxed_in": "r²SCAN+rVV10", "starting_structure": "a calculated one from the Materials Project"}, "ground_state": {"method": "r²SCAN+rVV10", "program": "dft", "energy_above_hull_meV_per_atom": 6, "magnetic_order": "none"}, "notes_on_the_results": {"notes": ["Two bands meet at the valence top.", "The gap of these bands, 0.69 eV, is well under HSE06's with spin–orbit coupling, 1.39, so a light band's mass is probably too light."], "on_the_method": {"known_error": "These bands' gap is far from HSE06's, which our tests don't cover, and a light band's mass can then be off by a factor of two or more."}}, "run_times": {"this_property": ["r²SCAN+rVV10 single point with band energies, 6 runs (15 atoms, 64 k-points): from 17 s (bands at 28 k-points) to 62 s (bands at 320 k-points) on 16 vCPUs (AMD EPYC), summing to 4.1 min.", "BoltzTraP2, band interpolation and Boltzmann transport (15 atoms, 5 bands, 532 irreducible k-points): 13 s on 4 vCPUs (AMD EPYC).", "Together these used 66 vCPU-minutes."]}}